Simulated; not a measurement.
{"formula": "La3In5", "space_group": "Cmcm", "property": "pair of antisites", "of": {"defect": "In and La on each other's sites", "charge": 0}, "method": {"name": "r²SCAN supercell, relaxed in a fixed cell", "program": "dft", "known_error": "It wasn't checked against measurement; in our tests larger cells changed it by up to 0.52 eV, and may change it by more where the two atoms aren't neighbours or leave their sites."}, "notes": ["Two nearby atoms of unlike elements, from among In and La, were exchanged in a supercell of 48 atoms that repeats every 10.4 Å, and all atoms were relaxed in the fixed cell.", "An element's sites are numbered in the order in which the structure lists them."], "structure": {"cell": {"a": 10.422, "b": 8.487, "c": 10.71}, "sites": [["La", "4c", 0, 0.1369, 0.25], ["La", "8e", 0.2968, 0, 0], ["In", "4c", 0, 0.5195, 0.25], ["In", "8f", 0, 0.1919, 0.5538], ["In", "8g", 0.2069, 0.7896, 0.25]], "relaxed_in": "r²SCAN", "starting_structure": "a calculated one from the Open Quantum Materials Database"}, "values": {"energy_to_exchange_two_nearby_atoms_eV": 1.43}, "ground_state": {"method": "r²SCAN", "program": "dft", "energy_above_hull_meV_per_atom": 0, "magnetic_order": "none"}, "notes_on_the_results": {"notes": ["The cheapest pair is In1–La1 (3.25 Å), whose exchange takes 1.43 eV.", "The mean distance to the atoms that were nearest to each site goes from 3.30 to 3.67 Å with La on In1's site (5 In and 4 La, which end at 3.17 to 3.81 Å) and from 3.35 to 3.37 Å with In on La1's site (1 La and 6 In, which end at 3.05 to 3.76 Å). Those atoms are each site's nearest before the swap, and needn't be so afterwards. The distances that shorten by 0.4 Å or more, to under 3.6 Å, are 2 In–La from 4.28 to 3.58 Å, 2 In–In from 3.49 to 3.05 Å and 2 In–In from 3.65 to 3.17 Å. In all, 1 In and 1 La move by 0.8 to 0.9 Å.", "One In lies 7.6 Å away, about as far as the supercell reaches, yet its bond to one La, which is 4.3 Å from the defect, goes from 3.42 to 3.57 Å. So the distortion may be that of the defect and its copies together, and a lone one's may differ. A learned potential (PET-OMat) gave DFT its first guesses, and found no other low minimum by pushing the atoms around this pair, leaving aside any in which it goes back. Also relaxed: In3–La1 (3.32 Å), 0.45 eV higher; In2–La1 (3.29 Å), 0.67 eV higher; In1–La2 (3.42 Å), 0.88 eV higher. That comparison is only on the relaxation's coarser k-points. Further pairs were relaxed only with that potential, which puts In3–La1 (3.65 Å), In3–La2 (3.35 Å), In2–La2 (3.41 Å) and 3 more higher, though it can misrank them."]}, "run_times": {"this_property": ["The learned potential PET-OMat, relaxations of a supercell with an antisite pair (48 atoms, 10 defect positions): 41 s on 16 vCPUs (AMD EPYC).", "r²SCAN relaxation in a fixed cell, 5 runs (48 atoms, 3×3×3 k-mesh): from 68 s to 2.3 min (both of those: 5 steps) on 16 vCPUs (AMD EPYC), summing to 8.8 min.", "r²SCAN single point, 2 runs: 19 s (16 atoms, 360 k-points) and 2.1 min (48 atoms, 120 k-points) on 16 vCPUs (AMD EPYC).", "r²SCAN single point (16 atoms, 81 k-points): 24 s on 4 vCPUs (AMD EPYC).", "Together these used 3.2 vCPU-hours.", "Its runs, timed or not, include those on the perfect crystal."]}}